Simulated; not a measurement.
{"formula": "ZnSiO3", "space_group": "C2/c", "property": "quasiparticle band gap", "method": {"name": "G₀W₀ from r²SCAN with the DFT code's correction for the incomplete basis and the self-energy's off-diagonal terms, without phonons or spin–orbit coupling, but for the values that name the coupling", "program": "The DFT code, with the basis correction and the off-diagonal terms from", "known_error": "In our tests on 8 compounds of Zn, G₀W₀ from r²SCAN with the basis correction and the self-energy's diagonal alone missed 4 measured band gaps by 0.3 eV on average (by 11% in the median) and by 0.6 at worst, and was too wide in 3 and too narrow in 1. It lay from 0.13 eV below to 1.20 eV above the 4 measured optical gaps, which excitons can lower, and differed from them by 18% in the median. Spin–orbit coupling was included in those tests. This record also has the off-diagonal terms, which usually narrow the gaps of Zn's oxides. With them and with spin–orbit coupling, in 3 compounds of Zn, G₀W₀ from r²SCAN missed 3 measured band gaps by 0.2 eV on average (by 9% in the median) and by 0.3 at worst, and was too wide in 2 and too narrow in 1."}, "notes": ["For the gap with spin–orbit coupling, each band edge is moved as the coupling moves it in r²SCAN.", "Excitons absorb light below this gap: by some tens of meV in a covalent semiconductor, by up to several tenths of an eV in an oxide, and by 1 to 4 eV where molecular ions or separate groups, such as NO₂⁻ or VO₄³⁻, hold them.", "Coordinates of k are in the reciprocal axes of the conventional cell.", "The remaining notes are on the crystal's structure and ground state.", "The measured crystal that matches it was made under high pressure, and may be only metastable at normal pressure."], "structure": {"cell": {"a": 9.8, "b": 9.204, "c": 5.294, "beta": 111.72}, "sites": [["Zn", "4e", 0, 0.109, 0.25], ["Zn", "4e", 0, 0.766, 0.25], ["Si", "8f", 0.1976, 0.4154, 0.2334], ["O", "8f", 0.1207, 0.2606, 0.1253], ["O", "8f", 0.1231, 0.0865, 0.644], ["O", "8f", 0.1448, 0.4735, 0.4737]], "relaxed_in": "r²SCAN", "starting_structure": "a measured one from the Crystallography Open Database"}, "values": {"band_gap_eV": 6.81, "gap_type": "indirect", "valence_top_at": "zone-boundary point k = (0, 1, 0)", "conduction_bottom_at": "Γ", "least_direct_gap_eV": 7.0, "least_direct_gap_at": "Γ", "numerical_error_eV": 0.25, "quasiparticle_weight_at_valence_top": 0.8, "quasiparticle_weight_at_conduction_bottom": 0.86, "gap_between_the_same_states_in_r²SCAN_eV": 4.21, "gap_between_the_same_states_with_bare_exchange_eV": null, "band_gap_with_spin_orbit_eV": 6.81, "least_direct_gap_with_spin_orbit_eV": 7.0}, "ground_state": {"method": "r²SCAN", "program": "dft", "energy_above_hull_meV_per_atom": 28, "band_gap_eV": 4.21, "magnetic_order": "none"}, "notes_on_the_results": {"notes": ["On 36 k-points, with the screening and the empty bands cut off at 100 eV, G₀W₀'s gap is an unconverged 6.37 eV between the two states that form the edges with the basis correction, but before the bands mix. Extrapolating the mesh, from 16 and 36 points, changes that by −0.01 eV. The DFT code's own correction for the incomplete basis, taken from two further runs on that finer mesh, one without it and one with it and with the program's own choice of bands and screening cutoff, changes it by +0.58 eV. The self-energy's off-diagonal terms, which let the bands mix, are from one more run on that mesh, and change the gap by −0.13 eV. An edge lies between the mesh's points, where the correction is interpolated. The numerical error is about ±0.25 eV, mostly from the basis. The basis's share of that error isn't measured for this crystal, but is taken as 40% of the correction, and at least 0.25 eV. That of the mixing isn't estimated, and is left out.", "An edge lies at a k-point that only the coarser mesh has, so the gap with bare exchange isn't given.", "Where r²SCAN mixes Zn's filled 3d levels into the valence top, the off-diagonal terms can undo part of that and raise the top, though no second code has checked by how much.", "The weights Z, the gaps between the same states and any remark on the bands' order are for the states before they mix.", "The compact d levels of Zn converge very slowly with the basis in GW, so where they form a band edge, the gap rests on the DFT code's correction for that basis, and may be off by a few tenths of an eV. Its accuracy isn't established for Zn, where the error may be larger.", "Spin–orbit coupling changes r²SCAN's gap by under 0.02 eV.", "The quasiparticle equation is linearised, but for the off-diagonal terms' effect, which is the difference between its roots with and without them. The weights Z are from the runs without the basis correction.", "The DFT code gives the quasiparticle levels and their correction for the basis, and our own scripts extrapolate them in k-points and interpolate them onto a denser mesh of k-points."]}, "run_times": {"this_property": ["G₀W₀@r²SCAN quasiparticle energies with their ground state (20 atoms, 16 k-points, 572 bands, 100 eV screening cutoff): 40 s on 4 vCPUs (AMD EPYC).", "G₀W₀@r²SCAN quasiparticle energies with their ground state (20 atoms, 36 k-points, 572 bands, 100 eV screening cutoff): 32 s on 16 vCPUs (AMD EPYC).", "r²SCAN single point with band energies (20 atoms, 45 k-points, bands at 15 k-points): 9 s on 4 vCPUs (AMD EPYC).", "G₀W₀@r²SCAN quasiparticle energies without the basis correction, with their ground state (20 atoms, 36 k-points, 572 bands, 100 eV screening cutoff): 3.0 min on 4 vCPUs (Intel Xeon).", "G₀W₀@r²SCAN quasiparticle energies with the basis correction, with their ground state (20 atoms, 36 k-points, 368 bands, 100 eV screening cutoff): 2.9 min on 4 vCPUs (Intel Xeon).", "G₀W₀@r²SCAN quasiparticle energies with the basis correction and off-diagonal terms, with their ground state (20 atoms, 36 k-points, 368 bands, 100 eV screening cutoff): 2.5 min on 4 vCPUs (Intel Xeon).", "r²SCAN+SOC single point with band energies (20 atoms, 45 k-points, with a search for the band edges over many further k-points): 17 s on 16 vCPUs (AMD EPYC).", "Together these used 50 vCPU-minutes."]}}